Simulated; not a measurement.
{"formula": "La2Ir3PtAs4", "space_group": "P-4m2", "property": "Bader charges", "method": {"name": "r²SCAN, with Bader's analysis of the density", "program": "our DFT code", "known_error": "In our tests on over 100 crystals, our DFT code's and VASP's mean charges of an element differed by 0.01 e in the median, and by about 0.3 e at most, in perchlorates, where our DFT code's match a calculation with all the electrons."}, "notes": ["Sites are numbered by element in the order of the structure's list, and are given only where an element's atoms differ by 0.05 e or more.", "A Bader charge is not an oxidation state: in a salt it's usually smaller, and in an alloy it also counts how the atoms share the space.", "Our own script averages the atoms' charges, and gives any maximum of the density on a bond between two like atoms of a non-metal or metalloid to those atoms.", "Electrons between the atoms, as in an electride, count as an atom's unless the density has a maximum there.", "The values leave out spin–orbit coupling.", "The remaining notes are on the crystal's structure and ground state.", "The magnetic orders were compared without spin–orbit coupling, which is strong on Ir, and can change which is lowest."], "caution": "The crystal's structure or ground state is in some doubt; see the notes after the results.", "values": {"mean_charges_e": {"La": 1.63, "Ir": -0.74, "Pt": -0.64, "As": -0.1}, "charges_of_unlike_sites_e": {"Ir1": -0.6, "Ir2": -0.81, "As1": -0.07, "As2": -0.06, "As3": -0.13}, "mean_basin_volumes_Å3": {"La": 20.4, "Ir": 20.7, "Pt": 20.7, "As": 16.6}}, "structure": {"cell": {"a": 4.389, "c": 9.867}, "sites": [["La", "2g", 0, 0.5, 0.2542], ["Ir", "1a", 0, 0, 0], ["Ir", "2g", 0, 0.5, 0.6131], ["Pt", "1b", 0.5, 0.5, 0], ["As", "1c", 0.5, 0.5, 0.5], ["As", "1d", 0, 0, 0.5], ["As", "2g", 0, 0.5, 0.8618]], "relaxed_in": "r²SCAN", "starting_structure": "a calculated one from the Alexandria database"}, "ground_state": {"method": "r²SCAN", "program": "our DFT code", "energy_above_hull_meV_per_atom": 60, "magnetic_order": "antiferromagnetic"}, "notes_on_the_results": {"notes": ["The remaining notes are on the crystal's structure and ground state.", "DFT often gives a metal weak moments that the real one lacks, so this one's may not be real.", "Spin–orbit coupling takes the ground state's largest spin moment from 0.39 to 0.24 μB."]}, "run_times": {"this_property": ["Our DFT code, r²SCAN single point with Bader charges (20 atoms, 256 k-points, spin-polarised): 84 s on 16 vCPUs (AMD EPYC)."]}}